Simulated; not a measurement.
{"formula": "Sc4SbS2", "space_group": "Cmcm", "property": "optical response and colour of a metal", "method": {"name": "r²SCAN", "program": "dft", "known_error": "In our tests on 21 metals, its reflectance near 633 nm missed the measured one by 4 percentage points in the median, but by 19 to 28 in copper, TiN and AuAl₂, and in an earlier test by 38 in VN."}, "notes": ["The spectrum is that of independent particles, without local fields or spin–orbit coupling. The free electrons' damping isn't calculated, but taken as 0.1 eV. The transitions between bands are smeared by 0.1 eV, and their lifetimes, which would smooth peaks and dips, are left out.", "A reflectance is a flat surface's at normal incidence, and the colour is that of its mirror reflection in daylight. They and ε are means over polarisations. The film is free-standing and has that mean ε, and the sunlight is AM1.5G. The sphere is far smaller than the wavelength, and a value for a range is a mean over photon energy. The dip is the lowest clear local minimum from 390 to 750 nm, and its place is only rough.", "The lowest plasmon is taken as the first energy at which ε₁ rises through zero with an ε₂ under 2, or under 5 if that zero is sharp. The strongest peak of energy loss can lie far higher. Over 8 eV ε₁ often grazes zero, so the plasmon can be many eV wide, and another zero could have counted. Its energy hasn't been tested against measurement."], "values": {"unscreened_plasma_energy_of_free_electrons_eV": 2.12, "least_unscreened_plasma_energy_over_polarisations_eV": 1.79, "polarisation_of_plasmon_and_onset": "along a", "lowest_plasmon_eV": 17.24, "interband_onset_eV": null, "reflectance_percent": {"450 nm": 33, "550 nm": 44, "633 nm": 46, "650 nm": 47}, "permittivity_at_633_nm": {"ε1": 0.03, "ε2": 12}, "dip_in_reflectance": {"wavelength_nm": 420, "reflectance_percent": 28}, "interband_ε2": {"0.5 eV": 74, "0.75 eV": 47, "1 eV": 24, "1.25 eV": 18, "1.5 eV": 16, "2 eV": 12, "3 eV": 6.1, "5 eV": 6.1}, "colour_CIELAB": {"L*": 72, "a*": 0, "b*": 12, "C*": 12}, "sunlight_absorbed_by_an_opaque_piece_percent": 50, "daylight_through_a_10_nm_film_percent": 40, "width_of_hyperbolic_range_eV": 0.0, "absorption_of_a_small_sphere_in_water_um2_per_um3": {"400 to 700 nm": 23, "700 to 1350 nm": 8.0}, "mean_interband_ε2_from_800_to_2500_nm": 33}, "structure": {"cell": {"a": 3.814, "b": 12.123, "c": 12.359}, "sites": [["Sc", "4a", 0, 0, 0], ["Sc", "4c", 0, 0.4298, 0.25], ["Sc", "8f", 0, 0.2629, 0.6164], ["Sb", "4c", 0, 0.1079, 0.25], ["S", "8f", 0, 0.367, 0.0582]], "relaxed_in": "r²SCAN", "starting_structure": "a calculated one from the Open Quantum Materials Database"}, "ground_state": {"method": "r²SCAN", "program": "dft", "energy_above_hull_meV_per_atom": 16, "magnetic_order": "none"}, "notes_on_the_results": {"notes": ["The free electrons' plasma energy is 2.12 eV (2.5 along a, 2.1 along b and 1.8 along c). The plasmon is given for light polarised along a, where the crystal conducts best. That polarisation's ε₁ first rises through zero at 0.32 eV, but with an ε₂ of 86 that is too damped to count as a plasmon. The lowest zero that is sharp, or has little loss, is the plasmon at 17.24 eV.", "Up to 8 eV, the mean ε₂ of the transitions between bands has local peaks of 9.2 at 3.3 eV and 7.4 at 5.3 eV. For light polarised along a, the ε₂ of the transitions between bands is already over 1 at 0.3 eV, the lowest energy that is looked at, so no onset is given. A clear window, in which it stays under 1 just above the plasmon, is looked for only where the plasmon lies under 5 eV.", "At 633 nm, by axis, ε is −2.0 + 9.5i along a, −0.20 + 13i along b and 2.3 + 14i along c.", "Between 0.5 and 5 eV, a small sphere of it in water absorbs with its most prominent peak at 4.36 eV, where its cross-section for each volume is 53 μm² per μm³ and ε is −0.55 + 5.4i for the polarisation that absorbs most. The sphere's plasmon needs ε₁ near −3.5 and a small ε₂.", "From 0.52 eV to 2.62 eV, ε₁ is negative for one polarisation and positive for another, and that is the widest of several such stretches. But to count as hyperbolic it has to be larger in size than ε₂ in both, and no such range is 0.05 eV wide. Within that stretch it comes nearest at 1.16 eV, where ε is −8.4 + 17i along a, −10 + 20i along b and 5.2 + 22i along c."]}, "run_times": {"this_property": ["r²SCAN single point with independent-particle optics (14 atoms, 216 k-points, 122 empty bands): 46 min on 4 vCPUs (AMD EPYC)."]}}